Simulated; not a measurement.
{"formula": "Au2AgGa", "space_group": "P4/mmm", "property": "plasma frequency and Fermi velocity", "method": {"name": "r²SCAN", "program": "The DFT code and BoltzTraP2 26.3.1", "known_error": "In our tests on 28 metals, its plasma frequencies missed the measured ones by 13% in the median and were mostly too high, most of all in the magnets Fe and FeSn, at 1.7 and 2.6 times the measured."}, "notes": ["BoltzTraP2 interpolated the bands from 294 irreducible k-points. The sums over the Fermi surface are at 300 K, without spin–orbit coupling. The plasma frequency is Drude's, unscreened. All electrons are taken to have one mean free path λ, which isn't calculated. Correlations that make electrons heavier are left out."], "values": {"plasma_frequency_eV": 7.78, "rms_fermi_velocity_1e5_m_per_s": 12.4, "resistivity_times_mean_free_path_1e-16_ohm_m2": 10.3, "lowest_plasma_frequency_eV": 7.28, "highest_plasma_frequency_eV": 8.02, "resistivity_times_mean_free_path_along_best_axis_1e-16_ohm_m2": 9.94, "resistivity_times_mean_free_path_along_worst_axis_1e-16_ohm_m2": 11.0}, "structure": {"cell": {"a": 4.5, "c": 3.376}, "sites": [["Au", "2e", 0, 0.5, 0.5], ["Ag", "1a", 0, 0, 0], ["Ga", "1c", 0.5, 0.5, 0]], "relaxed_in": "r²SCAN", "starting_structure": "a calculated one from the Alexandria database"}, "ground_state": {"method": "r²SCAN", "program": "dft", "energy_above_hull_meV_per_atom": 86, "magnetic_order": "none"}, "notes_on_the_results": {"notes": ["The plasma frequency is 8.02 eV in the ab plane and 7.28 along c, with a root mean square of 7.78. On their own k-mesh, these sums have 0.26 states per eV and atom at the Fermi level.", "The resistivity times λ is 9.94 × 10⁻¹⁶ Ω m² in the ab plane and 11.0 along c, with a harmonic mean of 10.3."]}, "run_times": {"this_property": ["r²SCAN single point with band energies, 3 runs (4 atoms, 576 k-points): from 9 s (bands at 115 k-points) to 13 s (bands at 320 k-points) on 4 vCPUs (Intel Xeon), summing to 33 s.", "BoltzTraP2, band interpolation and Boltzmann transport, 2 runs (4 atoms): 5 s (3 bands, 115 irreducible k-points) and 6 s (4 bands, 294 irreducible k-points) on 4 vCPUs (AMD EPYC).", "Together these used 2.9 vCPU-minutes."]}}